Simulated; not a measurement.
{"formula": "KNiPO4", "space_group": "Pna2_1", "property": "spontaneous polarisation and its reversal", "method": {"name": "r²SCAN+U (U = 2.4 eV on Ni), by the Berry phase along a path from a relaxed non-polar structure, at 0 K", "program": "The DFT code, with our own scripts for that structure, the path, the branch and the barrier", "known_error": "In our tests on 22 ferroelectric phases, the polarisation at 0 K was typically 28% from the one measured at finite temperature and usually too high, by half or more in all five with barriers under 5 meV per atom. At worst it was 6.6 times the measured one in SrBi₂Ta₂O₉ and 3.5 times in Sn₂P₂S₆, or 1.9 and 2.3 times other published values, which we took up only after seeing those misses. No measurement tests the barrier or the field."}, "notes": ["The polarisation is the change from the reference, a non-polar structure halfway to the reversed crystal, on the one branch that the Berry phase follows over 11 points of a path from there to the crystal, which are interpolated and not relaxed. It is the charge that this route carries, and one that moves other atoms, or turns whole molecules, can give another size or the opposite sign.", "The reference was relaxed with its symmetry held, and is given with its own axes, origin and order of sites.", "The ideal field comes from the path's steepest slope of the energy against the polarisation, with the whole crystal turning over at once. Real crystals switch at far lower fields, by moving the walls between domains, if they don't break down first.", "Of six far references that were found, DFT was given only the two that a learned potential, PET-OMat, chose after relaxing each itself. No value here is the potential's.", "References were sought only in the crystal's primitive cell. An antipolar order that needs a larger cell wasn't tried, and could lie far lower, even below the crystal.", "The remaining notes are on the crystal's structure and ground state.", "A real form can lie above another if it is made at high pressure or temperature. DFT can also misrank two forms, as r²SCAN puts rutile above anatase, and hcp Co above bcc.", "In our tests on oxides of divalent Mn or Ni, the gap in r²SCAN with a U was mostly too narrow, by up to 1.8 eV.", "r²SCAN+U can choose the wrong magnetic order, or give one to a crystal that really has none."], "caution": "Some of these results are doubtful; see the notes after them.", "values": {"spontaneous_polarisation_μC_per_cm2": 18.5, "switching_barrier_upper_bound_meV_per_atom": 79.1, "polar_well_depth_upper_bound_meV_per_atom": 31.3, "ideal_switching_field_upper_bound_MV_per_cm": 150, "its_components_along_the_axes_μC_per_cm2": {"c": 18.4}, "quanta_between_branches_μC_per_cm2": {"c": 20.0}, "shifts_along_the_polarisation_Å": {"K": 0.26, "Ni": 0.37, "P": 0.05, "O1": -0.55, "O2": 0.43, "O3": 0.48, "O4": -0.36}, "reference_band_gap_eV": 3.36, "reference_energy_above_the_crystal_meV_per_atom": 31.3, "reference_structure": {"space_group": "Pnma", "cell": {"a": 8.596, "b": 5.615, "c": 7.991}, "sites": [["K", "4c", 0.0249, 0.25, 0.1534], ["Ni", "4c", 0.1939, 0.25, 0.5591], ["P", "4c", 0.3326, 0.25, 0.8941], ["O", "4c", 0.3787, 0.25, 0.7072], ["O", "4c", 0.477, 0.25, 0.0068], ["O", "8d", 0.232, 0.0272, 0.9307]]}}, "structure": {"cell": {"a": 8.653, "b": 9.251, "c": 4.906}, "sites": [["K", "4a", -0.0006, 0.1849, 0], ["Ni", "4a", 0.154, 0.5427, 0.023], ["P", "4a", 0.2095, 0.374, 0.4569], ["O", "4a", 0.0478, 0.4161, 0.3342], ["O", "4a", 0.1827, 0.9826, 0.8121], ["O", "4a", 0.2121, 0.3858, 0.7679], ["O", "4a", 0.2459, 0.2181, 0.3731]], "relaxed_in": "r²SCAN+U (U = 2.4 eV on Ni)", "starting_structure": "a measured one from the Crystallography Open Database"}, "ground_state": {"method": "r²SCAN+U", "program": "dft", "energy_above_hull_meV_per_atom": 28, "magnetic_order": "antiferromagnetic"}, "notes_on_the_results": {"notes": ["The shifts of the crystal's sites run from the reference to the crystal, and are measured from the mean of the O atoms. The largest shift in any direction is 1.14 Å, of O.", "The path has a hump, 42% of the way from the crystal to the reference. It may be far smaller or absent on a better path, and another route could be easier. Without the hump, the barrier would be the reference's own height.", "The path has a gap at every point that was calculated.", "The search went on to far references, which take a large shear, or a shift of over 1.2 Å for some atom or 0.56 Å as a root mean square. Their paths' values are printed only for comparison, since a real crystal may well not switch by so long a route.", "A far one, in space group P2_1/c, lies 226 meV per atom above the crystal. Its unrelaxed path's barrier is 760 meV per atom, and it carries 21.6 μC/cm².", "A far one, in space group Cmcm, lies 537 meV per atom above the crystal. It gives no polarisation, since the electrons' state and its Berry phase couldn't be followed smoothly to it.", "The remaining notes are on the crystal's structure and ground state.", "The crystal lies 28 meV per atom above another structure of this formula, one from OQMD in space group R-3."]}, "run_times": {"this_property": ["r²SCAN+U relaxation, 8 runs (28 atoms, spin-polarised): from 12 s (24 k-points, 2 steps) to 81 s (24 k-points, 20 steps) on 16 vCPUs (AMD EPYC), summing to 5.2 min.", "r²SCAN+U single point, 5 runs (spin-polarised): from 10 s (14 atoms, 180 k-points) to 39 s (28 atoms, 108 k-points) on 16 vCPUs (AMD EPYC), summing to 2.2 min.", "r²SCAN+U single point with band energies, 10 runs (spin-polarised): from 14 s (14 atoms, 180 k-points, bands at 17 k-points) to 84 s (28 atoms, 108 k-points, bands at 37 k-points) on 16 vCPUs (AMD EPYC), summing to 8.9 min.", "r²SCAN+U single point with Berry-phase polarisation, 55 runs (28 atoms, spin-polarised): from 22 s (60 k-points) to 72 s (63 k-points) on 16 vCPUs (AMD EPYC), summing to 34 min.", "The learned potential PET-OMat, screening of polarisation-switching paths (28 atoms, 6 paths): 59 s on 4 vCPUs (AMD EPYC).", "r²SCAN+U relaxation, unconverged (28 atoms, 24 k-points, spin-polarised, 30 steps): 8.7 min on 16 vCPUs (AMD EPYC).", "Together these used 16 vCPU-hours."]}}